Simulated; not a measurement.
{"formula": "Ca6Pd5Zn", "space_group": "Immm", "property": "relaxed structure and formation energy", "method": {"name": "r²SCAN", "program": "dft", "known_error": "On alloys and other crystals with few anions or none in our tests, it missed measured formation enthalpies by 0.05 eV per atom and volumes by 1.5% on average. Its competing phases and elements may have used any of our builds. Put on one zero, their energies agreed within 0.13 meV per atom in nine of ten, but about one magnetic run in fifty ended in another state."}, "notes": ["A learned potential took the relaxation's first steps, and DFT finished it. No distortion of lower symmetry was looked for, except any that an order of spins or orbitals brings, so the crystal may be unstable against one.", "The hull is built from a list of measured and predicted phases of these elements, in the same method. Most of those were relaxed by a learned potential and then loosely by DFT, which in a few left the potential's cell as it was.", "In our tests the cohesive energies of 22 transition metals missed by 0.4 eV per atom on average, and a compound carries its elements' errors in proportion.", "The states at the Fermi level are averaged over about 0.1 eV.", "A label such as Ca1 counts that element's sites, in the structure's order.", "The formation energy is relative to fcc Ca, fcc Pd (ferromagnetic in r²SCAN, unlike the real metal; the moments lower that metal by about 10 meV per Pd atom) and hcp Zn.", "Our list of phases has no other structure of this formula, so none was compared."], "values": {"formation_energy_eV_per_atom": -0.59, "energy_above_hull_meV_per_atom": 73, "cohesive_energy_eV_per_atom": 3.46, "band_gap_eV": 0.0, "states_at_fermi_level_per_eV_per_atom": 0.31, "unenhanced_sommerfeld_coefficient_mJ_per_K2_per_mol_of_atoms": 0.72, "density_g_per_cm3": 5.28, "volume_Å3_per_atom": 21.98, "magnetic_order": "none", "dimensions_of_bonding": 3, "is_polar": false, "nearest_neighbours_Å": {"Ca–Pd": 3.02, "Ca–Zn": 3.1}, "neighbours": {"Ca1": "6 Pd (2 at 3.02 and 4 at 3.03 Å), 2 Zn at 3.10 Å and 5 Ca (1 at 3.42 and 4 at 3.55 Å)", "Ca2": "7 Pd at 3.03 to 3.08 Å, 1 Zn at 3.12 Å and 6 Ca at 3.45 to 3.62 Å", "Pd1": "8 Ca (4 at 3.02 and 4 at 3.08 Å) and 4 Pd at 3.53 Å", "Pd2": "8 Ca (4 at 3.03 and 4 at 3.04 Å) and 6 Pd (2 at 3.53 and 4 at 3.56 Å)", "Pd3": "8 Ca (2 at 3.03, 2 at 3.06 and 4 at 3.08 Å), 2 Zn at 3.46 Å and 4 Pd at 3.56 Å", "Zn": "8 Ca (4 at 3.10 and 4 at 3.12 Å) and 6 Pd (4 at 3.46 and 2 at 3.55 Å)"}, "lowest_mixture_of_other_formulas": [{"formula": "Ca3Pd2", "space_group": "R-3", "share_of_atoms": 0.417, "formation_energy_eV_per_atom": -0.621, "structure_is_from": "the Materials Project"}, {"formula": "Ca2Pd2Zn", "space_group": "Immm", "share_of_atoms": 0.417, "formation_energy_eV_per_atom": -0.701, "structure_is_by_analogy": true}, {"formula": "CaPd", "space_group": "Cmcm", "share_of_atoms": 0.167, "formation_energy_eV_per_atom": -0.67, "structure_is_by_analogy": true}], "energy_above_that_mixture_meV_per_atom": 73}, "structure": {"cell": {"a": 4.974, "b": 7.108, "c": 14.921}, "sites": [["Ca", "4g", 0, 0.2407, 0], ["Ca", "8l", 0, 0.2546, 0.3301], ["Pd", "2b", 0, 0.5, 0.5], ["Pd", "4i", 0, 0, 0.1675], ["Pd", "4j", 0.5, 0, 0.3386], ["Zn", "2c", 0.5, 0.5, 0]], "relaxed_in": "r²SCAN", "before_relaxation": {"source": "a calculated one from the Alexandria database", "space_group": "Immm", "cell": {"a": 5, "b": 7.178, "c": 15.044}, "sites": [["Ca", "4g", 0, 0.2401, 0], ["Ca", "8l", 0, 0.2548, 0.3299], ["Pd", "2b", 0, 0.5, 0.5], ["Pd", "4i", 0, 0, 0.1679], ["Pd", "4j", 0.5, 0, 0.3391], ["Zn", "2c", 0.5, 0.5, 0]]}}, "notes_on_the_results": {"notes": ["No lower state came from starting with parallel spins."]}, "run_times": {"relaxation_and_ground_state": ["The learned potential PET-MAD, first guess at the structure, which DFT may not use (12 atoms): 14 s on 4 vCPUs (Intel Xeon).", "r²SCAN single point, 5 runs (12 atoms): from 26 s (135 k-points, light settings) to 59 s (320 k-points) on 4 vCPUs (Intel Xeon), summing to 3.3 min.", "r²SCAN relaxation, 2 runs (12 atoms): 10 s (144 k-points, 5 steps) and 11 s (320 k-points, 4 steps) on 16 vCPUs.", "r²SCAN single point with band energies (12 atoms, 200 k-points, bands at 162 k-points): 22 s on 16 vCPUs (Intel Xeon).", "Together these used 26 vCPU-minutes."]}}